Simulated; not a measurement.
{"formula": "Ni3Ru2Ir4", "space_group": "C2/m", "property": "orbital make-up of the electronic states", "method": {"name": "r²SCAN, with Löwdin's projections of the states", "program": "our DFT code", "known_error": "In our tests on 61 crystals, our DFT code and VASP agreed within 0.05 eV on a centre and 1 point on a share nine times in ten, but another choice of orbitals often changes a share by 10 to 60% of itself, and typically moves a centre by 0.1 eV, or by 0.3 for an early metal's d and 0.7 for a metal's p."}, "notes": ["Our DFT code projects the states on free atoms' orbitals, made orthogonal by Löwdin's method, and our own script averages over energy, so counts and shares are approximate.", "A shell's centre is the mean energy of the middle 80% of its filled states, over all its element's atoms, and its marks are the means around their 10% and 90% points. Its count includes its share of the bonds, so a formally empty shell has one too.", "Energies are from the Fermi level, and states are counted down to −12 eV. A shell may have gaps between its marks, so its centre is a mean and needn't be a level. Weight in a distant band can pull a mark far out, and the centre too.", "Densities of states are of both spins, and are converged to about 5%, except beside narrow peaks and in dips. Those at the Fermi level are averaged over about 0.1 eV, so beside a steep edge they take in its tail.", "The rest of the states lies in shells that aren't named, such as most elements' outer s, or in no orbital, as between the atoms. Most metals' empty p shells aren't projected on, so their neighbours' counts and shares take in part of that weight.", "These states are calculated without spin–orbit coupling, which would split Ir 5d."], "structure": {"cell": {"a": 8.433, "b": 3.704, "c": 7.882, "beta": 109.43}, "sites": [["Ni", "2a", 0, 0, 0], ["Ni", "4i", 0.3324, 0, 0.4431], ["Ru", "4i", 0.3324, 0, 0.775], ["Ir", "4i", 0.0064, 0, 0.3407], ["Ir", "4i", 0.3359, 0, 0.1112]], "relaxed_in": "r²SCAN", "starting_structure": "a calculated one from the Alexandria database"}, "values": {"filled_shells": {"Ni 3d": {"electrons_per_atom": 8.8, "centre_eV": -2.06, "lower_mark_eV": -4.3, "upper_mark_eV": -0.6}, "Ru 4d": {"electrons_per_atom": 7.2, "centre_eV": -3.3, "lower_mark_eV": -6.1, "upper_mark_eV": -0.6}, "Ir 5d": {"electrons_per_atom": 7.9, "centre_eV": -3.8, "lower_mark_eV": -6.3, "upper_mark_eV": -0.8}}, "states_at_the_fermi_level_per_eV_per_atom": 1.06, "mean_states_per_eV_per_atom_in_ranges_from_the_fermi_level": {"−1.5 to 0 eV": 1.39, "−0.3 to 0 eV": 1.25, "0 to 0.3 eV": 1.02, "0 to 1.5 eV": 0.95}, "shares_at_the_fermi_level_percent": {"Ir 5d": 38, "Ni 3d": 34, "Ru 4d": 22, "the rest": 5}, "states_at_the_fermi_level_per_eV_per_atom_of_its_element": {"Ni 3d": 1.09, "Ru 4d": 1.07, "Ir 5d": 0.91}}, "ground_state": {"method": "r²SCAN", "program": "our DFT code", "energy_above_hull_meV_per_atom": 57, "magnetic_order": "none"}, "notes_on_the_results": {"notes": ["Within 1.5 eV of the Fermi level the density of states, per eV and atom and averaged over about 0.1 eV, is highest (1.71) at −1.45 eV. Within 1.5 eV of the Fermi level it is lowest (0.67) at the upper end of that range."]}, "run_times": {"this_property": ["Our DFT code, r²SCAN single point with density of states (9 atoms, 11×11×11 k-mesh, 20×20×20 k-mesh for the density of states): 1.9 min on 16 vCPUs (AMD EPYC)."]}}